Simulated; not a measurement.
{"formula": "AgZrGe2O7", "space_group": "C2", "property": "infrared spectrum", "method": {"name": "r²SCAN, from the harmonic vibrations at Γ and the Born charges, with those charges from Berry phases, and with the electronic permittivity in HSE06", "program": "dft", "known_error": "In our tests of r²SCAN on 200 measured infrared and Raman lines of 41 crystals, half of the frequencies were within 1.6% and nine in ten within 7%, soft ones worst, but no intensity was compared with a measurement; none of those tests was on a magnet."}, "notes": ["In our tests HSE06's electronic permittivity was 5% below the measured one in MnO, and 7 to 25% below PBEsol+U's in four oxides.", "By symmetry, the optical modes are 14A + 16B, seen in both Raman and infrared spectra.", "Only a few kinds of bond are examined in naming a mode's motion, so it may also stretch others.", "The lines are at their harmonic, transverse frequencies, and a negative one is imaginary. Stability away from Γ wasn't calculated. Intensities are areas, averaged over directions and for a mole of the formula as it's written. A relative one has the largest as 100. Brackets give the direction of the field that is absorbed. Only the main shares of the kinetic energy are given.", "The remaining notes are on the crystal's structure and ground state.", "r²SCAN can choose the wrong magnetic order, or give one to a crystal that really has none."], "caution": "Some of these results are doubtful; see the notes after them.", "values": {"infrared_active_lines": 30, "strongest_line_cm-1": null, "as_calculated_for_the_unstable_structure": {"strongest_line_cm-1": 699, "its_intensity_km_per_mol": 2049, "total_intensity_km_per_mol": 10339, "highest_polar_longitudinal_frequency_cm-1": 941, "lines": [{"frequency_cm-1": -27, "symmetry": "B (⊥ b)", "relative_intensity": 6, "raman_active": true, "kinetic_energy": "Ag 72%"}, {"frequency_cm-1": 97, "symmetry": "B (⊥ b)", "relative_intensity": 3, "raman_active": true, "kinetic_energy": "O 52%, Ge 27%, Zr 16%"}, {"frequency_cm-1": 104, "symmetry": "A (∥ b)", "relative_intensity": 0, "raman_active": true, "kinetic_energy": "O 78%, Ge 19%", "motion": "bends Ge₂O₇ groups"}, {"frequency_cm-1": 123, "symmetry": "B (⊥ b)", "relative_intensity": 6, "raman_active": true, "kinetic_energy": "Ag 49%, O 31%"}, {"frequency_cm-1": 138, "symmetry": "A (∥ b)", "relative_intensity": 0, "raman_active": true, "kinetic_energy": "Ag 42%, Ge 27%, O 17%"}, {"frequency_cm-1": 139, "symmetry": "B (⊥ b)", "relative_intensity": 0, "raman_active": true, "kinetic_energy": "O 74%, Ge 19%"}, {"frequency_cm-1": 183, "symmetry": "B (⊥ b)", "relative_intensity": 4, "raman_active": true, "kinetic_energy": "Zr 40%, O 40%, Ge 17%"}, {"frequency_cm-1": 189, "symmetry": "A (∥ b)", "relative_intensity": 7, "raman_active": true, "kinetic_energy": "O 68%, Ge 17%", "motion": "bends Ge₂O₇ groups"}, {"frequency_cm-1": 222, "symmetry": "A (∥ b)", "relative_intensity": 4, "raman_active": true, "kinetic_energy": "O 40%, Ge 32%, Ag 27%"}, {"frequency_cm-1": 226, "symmetry": "B (⊥ b)", "relative_intensity": 41, "raman_active": true, "kinetic_energy": "O 61%, Zr 20%", "motion": "bends Ge₂O₇ groups"}, {"frequency_cm-1": 243, "symmetry": "B (⊥ b)", "relative_intensity": 15, "raman_active": true, "kinetic_energy": "O 70%, Ge 16%", "motion": "bends Ge₂O₇ groups"}, {"frequency_cm-1": 271, "symmetry": "B (⊥ b)", "relative_intensity": 13, "raman_active": true, "kinetic_energy": "O 89%", "motion": "bends Ge₂O₇ groups"}, {"frequency_cm-1": 277, "symmetry": "A (∥ b)", "relative_intensity": 0, "raman_active": true, "kinetic_energy": "O 76%", "motion": "bends Ge₂O₇ groups"}, {"frequency_cm-1": 300, "symmetry": "B (⊥ b)", "relative_intensity": 3, "raman_active": true, "kinetic_energy": "O 47%, Ge 33%"}, {"frequency_cm-1": 317, "symmetry": "A (∥ b)", "relative_intensity": 3, "raman_active": true, "kinetic_energy": "O 63%, Ge 35%", "motion": "bends Ge₂O₇ groups"}, {"frequency_cm-1": 350, "symmetry": "A (∥ b)", "relative_intensity": 21, "raman_active": true, "kinetic_energy": "O 81%", "motion": "bends Ge₂O₇ groups"}, {"frequency_cm-1": 360, "symmetry": "A (∥ b)", "relative_intensity": 0, "raman_active": true, "kinetic_energy": "Ge 45%, O 28%, Zr 26%"}, {"frequency_cm-1": 363, "symmetry": "B (⊥ b)", "relative_intensity": 6, "raman_active": true, "kinetic_energy": "O 37%, Zr 33%, Ge 29%", "motion": "stretches Zr–O"}, {"frequency_cm-1": 399, "symmetry": "B (⊥ b)", "relative_intensity": 11, "raman_active": true, "kinetic_energy": "O 93%", "motion": "bends Ge₂O₇ groups"}, {"frequency_cm-1": 407, "symmetry": "A (∥ b)", "relative_intensity": 22, "raman_active": true, "kinetic_energy": "O 93%", "motion": "bends Ge₂O₇ groups"}, {"frequency_cm-1": 456, "symmetry": "B (⊥ b)", "relative_intensity": 40, "raman_active": true, "kinetic_energy": "O 81%", "motion": "bends Ge₂O₇ groups"}, {"frequency_cm-1": 478, "symmetry": "A (∥ b)", "relative_intensity": 28, "raman_active": true, "kinetic_energy": "O 84%", "motion": "bends Ge₂O₇ groups"}, {"frequency_cm-1": 512, "symmetry": "A (∥ b)", "relative_intensity": 11, "raman_active": true, "kinetic_energy": "O 74%, Ge 26%", "motion": "stretches Ge–O symmetrically"}, {"frequency_cm-1": 699, "symmetry": "B (⊥ b)", "relative_intensity": 100, "raman_active": true, "kinetic_energy": "O 85%", "motion": "stretches Ge–O antisymmetrically"}, {"frequency_cm-1": 715, "symmetry": "B (⊥ b)", "relative_intensity": 43, "raman_active": true, "kinetic_energy": "O 89%", "motion": "stretches Ge–O"}, {"frequency_cm-1": 730, "symmetry": "A (∥ b)", "relative_intensity": 36, "raman_active": true, "kinetic_energy": "O 88%", "motion": "stretches Ge–O antisymmetrically"}, {"frequency_cm-1": 751, "symmetry": "A (∥ b)", "relative_intensity": 17, "raman_active": true, "kinetic_energy": "O 88%", "motion": "stretches Ge–O antisymmetrically"}, {"frequency_cm-1": 823, "symmetry": "B (⊥ b)", "relative_intensity": 18, "raman_active": true, "kinetic_energy": "O 92%", "motion": "stretches Ge–O"}, {"frequency_cm-1": 896, "symmetry": "A (∥ b)", "relative_intensity": 31, "raman_active": true, "kinetic_energy": "O 96%", "motion": "stretches Ge–O"}, {"frequency_cm-1": 918, "symmetry": "B (⊥ b)", "relative_intensity": 15, "raman_active": true, "kinetic_energy": "O 96%", "motion": "stretches Ge–O antisymmetrically"}]}}, "structure": {"cell": {"a": 6.955, "b": 8.741, "c": 4.973, "beta": 103.91}, "sites": [["Ag", "2a", 0, 0, 0], ["Zr", "2a", 0, 0.6172, 0], ["Ge", "4c", 0.2095, 0.2888, 0.4143], ["O", "2b", 0, 0.2112, 0.5], ["O", "4c", 0.1069, 0.8035, 0.2759], ["O", "4c", 0.1654, 0.465, 0.254], ["O", "4c", 0.2466, 0.6482, 0.8181]], "relaxed_in": "r²SCAN", "starting_structure": "a calculated one from the Open Quantum Materials Database"}, "ground_state": {"method": "r²SCAN", "program": "dft", "energy_above_hull_meV_per_atom": 73, "magnetic_order": "antiferromagnetic"}, "notes_on_the_results": {"notes": ["No line or strength counts as a value, since the structure is unstable.", "The Born charges, as means over directions and each element's atoms, are 2.54 for Ag, 5.42 for Zr, 3.96 for Ge and −2.27 for O. A line's dipole needn't follow from the mean Born charges, since their principal values run from 1.86 to 2.89 for Ag, from 4.21 to 6.18 for Zr, from 3.27 to 4.75 for Ge and from −4.10 to −0.97 for O.", "An imaginary frequency means that in r²SCAN the crystal would distort along that vibration. Moving the atoms along the vibration at 27i cm⁻¹ would lower the space group to P1.", "The remaining notes are on the crystal's structure and ground state.", "Without a U, the gap in r²SCAN of a compound with moments on an open d shell can be several times too narrow."]}, "run_times": {"this_property": ["r²SCAN finite-difference Γ-point phonons with their ground state, 2 runs (22 atoms, spin-polarised): 16 min (84 k-points) and 50 min (320 k-points) on 16 vCPUs (Intel Xeon).", "r²SCAN single point with Berry-phase polarisation, 34 runs (22 atoms, 240 k-points, spin-polarised): 39 s to 3.0 min each on 16 vCPUs, summing to 56 min.", "HSE06 single point (22 atoms, 36 k-points, spin-polarised): 2.0 min on 16 vCPUs (Intel Xeon).", "HSE06 DFPT permittivity and Born charges with their ground state (22 atoms, 36 k-points, further k-points of its own for the field's response, spin-polarised): 13 min on 32 vCPUs (Intel Xeon).", "Together these used 40 vCPU-hours."]}}